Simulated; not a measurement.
{"formula": "InTi3Te6", "space_group": "P2_1/m", "property": "relaxed structure and formation energy", "method": {"name": "r²SCAN+rVV10", "program": "dft", "known_error": "On compounds with a large volume per atom in our tests, it missed measured formation enthalpies by 0.06 eV per atom and volumes by 1.7% on average. Its competing phases and elements may have used any of our builds. Put on one zero, their energies agreed within 0.13 meV per atom in nine of ten, but about one magnetic run in fifty ended in another state."}, "notes": ["A learned potential took the relaxation's first steps, and DFT finished it. No distortion of lower symmetry was looked for, except any that an order of spins or orbitals brings, so the crystal may be unstable against one.", "The values with spin–orbit coupling rest on a further run, with no atom moved and the spins started along c. All the others leave it out.", "The hull is built from a list of measured and predicted phases of these elements, in the same method. Most of those were relaxed by a learned potential and then loosely by DFT, which in a few left the potential's cell as it was.", "In our tests the cohesive energies of 22 transition metals missed by 0.4 eV per atom on average, and a compound carries its elements' errors in proportion.", "The states at the Fermi level are averaged over about 0.1 eV.", "A label such as Ti1 counts that element's sites, in the structure's order.", "The formation energy is relative to fcc In, ω-Ti (lower in r²SCAN+rVV10 than its usual form) and trigonal Te.", "Our list of phases has no other structure of this formula, so none was compared."], "caution": "Some of these results are doubtful; see the notes after them.", "values": {"formation_energy_eV_per_atom": -0.688, "energy_above_hull_meV_per_atom": 88, "cohesive_energy_eV_per_atom": 3.93, "band_gap_eV": 0.0, "states_at_fermi_level_per_eV_per_atom": 0.39, "unenhanced_sommerfeld_coefficient_mJ_per_K2_per_mol_of_atoms": 0.93, "density_g_per_cm3": 6.25, "volume_Å3_per_atom": 27.19, "magnetic_order": "antiferromagnetic", "kind_of_order_is_decided_in_this_method": false, "net_moment_μB_per_formula_unit": 0.0, "formation_energy_with_spin_orbit_eV_per_atom": -0.682, "band_gap_with_spin_orbit_eV": 0.0, "states_at_fermi_level_with_spin_orbit_per_eV_per_atom": 0.41, "dimensions_of_bonding": 3, "is_polar": false, "nearest_neighbours_Å": {"Ti–Te": 2.71, "In–Te": 3.16}, "neighbours": {"In": "8 Te at 3.16 to 3.51 Å", "Ti1": "6 Te at 2.71 to 2.80 Å [TiTe₆ octahedron, angles 83 to 96°]", "Ti2 and Ti3": "6 Te at 2.73 to 2.93 Å [TiTe₆ octahedron, angles 82 to 97°]", "Te1": "2 Ti at 2.76 Å (88° apart) and 3 In (1 at 3.16 and 2 at 3.44 Å)", "Te2": "3 Ti (2 at 2.74 and 1 at 2.80 Å) and 1 In at 3.41 Å", "Te3 and Te5": "3 Ti at 2.71 to 2.85 Å", "Te4": "4 Ti (2 at 2.80, 1 at 2.82 and 1 at 2.93 Å) and 2 In at 3.51 Å", "Te6": "3 Ti (1 at 2.75 and 2 at 2.78 Å) and 2 In at 3.38 Å"}, "shortest_distances_of_other_pairs_Å": {"Ti–Ti": 3.71, "In–In": 3.82}, "lowest_mixture_of_other_formulas": [{"formula": "Ti5Te8", "space_group": "C2/m", "share_of_atoms": 0.65, "formation_energy_eV_per_atom": -0.867, "structure_is_from": "the Materials Project"}, {"formula": "InTe", "space_group": "R3m", "share_of_atoms": 0.2, "formation_energy_eV_per_atom": -0.439, "structure_is_by_analogy": true}, {"formula": "TiTe2", "space_group": "P-3m1", "share_of_atoms": 0.15, "formation_energy_eV_per_atom": -0.83, "structure_is_from": "the Materials Project"}], "energy_above_that_mixture_meV_per_atom": 88}, "structure": {"cell": {"a": 12.128, "b": 3.822, "c": 12.315, "beta": 107.71}, "sites": [["In", "2e", 0.1148, 0.25, 0.3815], ["Ti", "2e", 0.1485, 0.25, 0.0382], ["Ti", "2e", 0.5185, 0.25, 0.6447], ["Ti", "2e", 0.705, 0.25, 0.2719], ["Te", "2e", 0.1275, 0.25, 0.6418], ["Te", "2e", 0.3236, 0.25, 0.2479], ["Te", "2e", 0.4547, 0.25, 0.8387], ["Te", "2e", 0.642, 0.25, 0.474], ["Te", "2e", 0.7572, 0.25, 0.0618], ["Te", "2e", 0.9505, 0.25, 0.8557]], "relaxed_in": "r²SCAN+rVV10", "before_relaxation": {"source": "a calculated one from the Alexandria database", "space_group": "P2_1/m", "cell": {"a": 12.226, "b": 3.791, "c": 12.404, "beta": 107.21}, "sites": [["In", "2e", 0.116, 0.25, 0.3818], ["Ti", "2e", 0.1478, 0.25, 0.0388], ["Ti", "2e", 0.5194, 0.25, 0.6414], ["Ti", "2e", 0.7009, 0.25, 0.2719], ["Te", "2e", 0.1312, 0.25, 0.6445], ["Te", "2e", 0.3232, 0.25, 0.2468], ["Te", "2e", 0.4583, 0.25, 0.8383], ["Te", "2e", 0.6426, 0.25, 0.4752], ["Te", "2e", 0.7566, 0.25, 0.0631], ["Te", "2e", 0.9528, 0.25, 0.8552]]}}, "notes_on_the_results": {"notes": ["Through its 8 Te, In shares faces with 2 In and 1 Ti, edges with 2 In and 6 Ti, and corners with 8 Ti. Through its 6 Te, Ti1 shares a face with 1 In, edges with 4 Ti, and corners with 4 In and 4 Ti (Ti–Te–Ti 131 to 132°). Through its 6 Te, Ti2 shares edges with 3 In and 6 Ti, and corners with 2 In and 3 Ti (Ti–Te–Ti 132 to 166°). Through its 6 Te, Ti3 shares edges with 3 In and 4 Ti, and corners with 2 In and 3 Ti (Ti–Te–Ti 131 to 166°).", "The magnetic order is undecided, since the lowest states are too close to rank with confidence. DFT often gives a metal weak moments that the real one lacks, so this one's may not be real."]}, "run_times": {"relaxation_and_ground_state": ["The learned potential PET-MAD, first guess at the structure, which DFT may not use (20 atoms): 17 s on 4 vCPUs (AMD EPYC).", "r²SCAN+rVV10 single point, 32 runs: from 9 s (20 atoms, 60 k-points, light settings) to 2.8 min (20 atoms, 60 k-points, spin-polarised, light settings) on 16 vCPUs (Intel Xeon), summing to 38 min.", "r²SCAN+rVV10 relaxation, 4 runs: from 75 s (20 atoms, 72 k-points, 6 steps) to 2.5 min (20 atoms, 72 k-points, spin-polarised, 5 steps) on 16 vCPUs (Intel Xeon), summing to 7.2 min.", "r²SCAN+rVV10 single point with band energies (40 atoms, 88 k-points, bands at 98 k-points, spin-polarised): 7.8 min on 16 vCPUs (Intel Xeon).", "r²SCAN+rVV10 single point with density of states (40 atoms, 16 k-points, 128-point k-mesh for the density of states, spin-polarised): 1.8 min on 16 vCPUs (Intel Xeon).", "r²SCAN+rVV10+SOC single point with density of states (40 atoms, 16 k-points, 128-point k-mesh for the density of states): 6.9 min on 16 vCPUs (Intel Xeon).", "Together these used 16 vCPU-hours."]}}